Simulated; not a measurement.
{"property": "adsorption energy", "adsorbate": "SrCp2", "adsorbate_name": "bis(cyclopentadienyl)strontium", "adsorbate_formula": "C10H10Sr", "surface": "α-cristobalite SiO₂(101) with 4.9 single silanols per nm²", "series": ["Adsorption of the compounds MCp2 on α-cristobalite SiO₂(101) with 4.9 single silanols per nm², changing the central atom M", "Adsorption of SrCp2 on the metals, nitrides and oxides that meet in selective deposition, changing the surface"], "definition": "The energy of the slab with one adsorbate, less those of the relaxed clean slab and the free adsorbate, so that a negative one means binding. It has no zero-point, thermal or spin–orbit term.", "method": "Plane-wave PAW DFT, with a dipole correction and Gaussian smearing of 0.01 eV, extrapolated to none. r²SCAN+rVV10 relaxed the slabs at a cutoff of 570 eV with the Γ point. rev-vdW-DF2, RPBE-D3, HSE06-D3 and ωB97M-V are self-consistent single points on those structures, at 510 eV (570 for ωB97M-V). D3 is the dftd3 library's, with zero damping for RPBE and Becke–Johnson damping for HSE06. The free adsorbate is in a box, at Γ, relaxed from a conformer that the learned potential OrbMol chose. The DFT code's cutoffs are the middle of a smooth edge, and its single points have its search for lower electronic states. The slab's runs have no spin, and that with the adsorbate was tested for a magnetic state.", "slab": "The slab was cut from the bulk crystal, with two sheets of tetrahedra. Its lowest layers are held at the bulk's places, and their cut bonds are capped with H. Its top was annealed with the learned potential PET-MAD-S 1.6, and r²SCAN+rVV10 then chose among several forms. Its cell has 64 O, 32 Si and 16 H, and one adsorbate on one side, which is 0.61 per nm².", "search": "The learned potential PET-MAD with D3 and another learned potential proposed poses from 240 starts and 48 further moves. DFT took a few steps in 14 trials, and went on to relax 4. The search was for the whole molecule, and didn't look for its reactions, whose products may lie much lower. A further search with PET-MAD, from 80 more starts, let the molecule's ligands slip on its metal, and DFT's trials include its best whole poses. Starts were put in contact, so a barrier may lie between the gas and a structure here.", "known_errors": "Against 14 measured energies of small molecules on hydroxylated silica, r²SCAN+rVV10 failed our check. It missed them by 0.51 eV on average (95% of their mean), mostly binding too strongly, and changes between like cases by 0.30 eV (326%). The other methods' errors in the energies were 83% in rev-vdW-DF2, 78% in RPBE-D3, 101% in HSE06-D3 and 93% in ωB97M-V. All but one of those cases set a powder against the best site of a small patch of glass, which has deep hollows and strained Si. They leave out additions across a Si–O bond, by a rule made after the first results. On quartz, the one crystal, r²SCAN+rVV10's error was 5%. None of those adsorbates had Sr. In 76 adsorptions of molecules on silicon and, less often, its oxide and nitride, mostly weak ones, the mean differences from our values corrected to CCSD(T) were 8% (0.05 eV) for r²SCAN+rVV10, 10% for rev-vdW-DF2, 12% for ωB97M-V, 15% for RPBE-D3 and 17% for HSE06-D3. In 70 random cases, two searches that were at least as thorough as this one differed by over 0.05 eV in five (by up to 1.2 eV, or about 50%), and in a sixth only one of them found a minimum with the molecule whole. So a lower structure is missed in a few per cent or more. In 25 cases, 1.3 to 2 times the area moved the energy by 0.02 eV on average (1%), and 0.19 at most. In 27 cases on nine crystalline faces, a slab half as thick again moved it by 0.01 eV on average (1%) and 0.08 at most, but on rutile TiO₂(110) the thickness moved it by up to 0.3 eV (12%).", "adsorption_energy_eV": {"r²SCAN+rVV10": -1.7, "rev-vdW-DF2": -1.49, "RPBE-D3": -1.29, "HSE06-D3": -1.7, "ωB97M-V": -1.7}, "agreement": "The 5 functionals agree on the sign. They span 0.41 eV, or 24% of r²SCAN+rVV10's value.", "log10_of_the_desorption_rate_per_s": {"about": "Only an estimate, which takes the binding energy for the barrier. Its prefactor of 1e16 per second is assumed, and could be off by two or three powers of ten. Each 0.1 eV of error in the energy is about another, and r²SCAN+rVV10 mostly binds too strongly, so the true rate is probably higher, and may lie outside the range. A reaction may come first.", "150 °C": {"r²SCAN+rVV10": -4, "range_over_the_functionals": [-4, 1]}, "300 °C": {"r²SCAN+rVV10": 1, "range_over_the_functionals": [1, 5]}}, "in_r²SCAN+rVV10": {"geometry": {"about": "A bond here is a distance within 0.4 Å of the sum of two covalent radii, or 0.3 Å with H.", "binding": "Its Sr is bonded to 3 O of the surface.", "bonds_to_the_surface": {"adsorbate Sr (which had bonds to 10 C) to surface O (which had bonds to 1 H and 1 Si)": {"ang": [2.67, 2.77, 2.89], "bond_index_ICOBI": [0.08, 0.07, 0.06]}}, "height_of_its_lowest_C_over_the_outermost_O_ang": 0.73, "its_most_changed_bonds_free_and_adsorbed_ang": {"Sr–C": [[2.771, 3.009], [2.772, 2.97], [2.783, 2.885], [2.786, 2.876]]}, "largest_move_in_the_slab_but_for_H_ang": {"O": 0.34}, "shortest_distance_to_its_periodic_images_ang": 5.96}, "parts_of_the_energy_eV": {"straining_the_slab": 0.43, "straining_the_adsorbate": 0.29, "between_its_periodic_images_without_the_slab": 0.01, "joining_the_two_in_those_shapes": -2.43}, "rVV10's_term_within_the_whole_eV": -0.48, "bader_charges_e": {"net_on_the_adsorbate's_atoms": 0.08, "at_its_closest_bonds_before_and_after": {"adsorbate Sr (which had bonds to 10 C)": [1.54, 1.57], "surface O (which had bonds to 1 H and 1 Si)": [-1.45, -1.46]}}, "dipole_of_the_free_adsorbate_debye": 2.75, "shift_of_the_vacuum_level_on_adsorption_eV": 0.52, "structure": {"about": "In Å, from the slab's nearest atom, with z along the outward normal.", "cell_ang": [[12.857, 0.0, 0.0], [-2.052, 12.692, 0.0], [0.0, 0.0, 29.0]], "adsorbate": ["Sr 1.76 2.00 0.94", "C 0.88 0.06 2.88", "C -0.20 -0.04 1.96", "C -0.90 1.18 1.97", "C -0.27 2.04 2.90", "C 0.82 1.34 3.47", "H 1.57 -0.73 3.14", "H -0.53 -0.97 1.50", "H -1.81 1.40 1.42", "H -0.58 3.04 3.15", "H 1.49 1.72 4.23", "C 3.88 3.19 2.48", "C 2.87 4.18 2.44", "C 2.76 4.65 1.12", "C 3.70 3.95 0.33", "C 4.40 3.05 1.18", "H 4.22 2.66 3.36", "H 2.30 4.53 3.29", "H 2.07 5.40 0.77", "H 3.80 4.02 -0.74", "H 5.19 2.38 0.88"], "nearest_atoms_of_the_slab": ["H 0.00 0.00 0.00", "H 4.99 5.89 -0.05", "O 3.93 5.36 -2.73", "H -0.86 3.24 -0.13", "O 1.46 5.21 -1.79", "O 0.03 3.55 -0.37", "O 5.16 1.96 -1.81", "O 3.56 0.36 -0.38", "Si 5.42 5.75 -2.21", "O 0.30 0.30 -0.89", "O 2.56 1.90 -2.21", "O 6.26 4.37 -2.25", "O 5.42 6.44 -0.74", "Si 2.46 6.01 -2.78", "Si 3.87 1.01 -1.85", "O -3.41 3.22 -0.74", "Si 6.18 2.83 -2.73", "H 3.59 -0.60 -0.32", "Si 0.17 4.24 -1.85", "O 2.59 7.56 -2.31", "Si 0.06 -0.52 -2.26", "H -3.73 4.11 -0.53", "O -2.83 1.24 -2.30"]}}, "orbital_levels_from_the_vacuum_eV": {"about": "A thin slab's edges differ from a thick crystal's, and may be those of either face. An empty level within 1.2 eV of the vacuum is left out.", "r²SCAN+rVV10": {"clean_slab_over_the_whole_zone": {"highest_filled": -8.31, "lowest_empty": -1.59}, "free_adsorbate": {"highest_filled": -5.29, "lowest_empty": -1.2}, "with_the_adsorbate_on_the_mesh": {"highest_filled": -5.31, "lowest_empty": -2.04, "shares_of_those_on_the_adsorbate": [0.94, 0.06]}}, "HSE06": {"clean_slab_over_the_whole_zone": {"highest_filled": -9.17, "lowest_empty": -1.4}, "free_adsorbate": {"highest_filled": -5.73, "lowest_empty": -1.38}, "with_the_adsorbate_on_the_mesh": {"highest_filled": -5.72, "lowest_empty": -1.86, "shares_of_those_on_the_adsorbate": [0.94, 0.1]}}}, "runs_below": "They are those on the slab with its adsorbate, and any that ran out of memory. The references' had like inputs, and are left out with their warnings. The first steps were stopped after six on purpose, which the DFT code can call a failure.", "run_times": ["relaxations with a learned potential, and not DFT (133 atoms): 63 s on one shared H100.", "search for poses with the learned potential PET-MAD-S 1.6.0 and D3, 2 runs (133 atoms): 1,282 to 1,728 s each on 16 vCPUs (AMD EPYC, Intel Xeon).", "r²SCAN+rVV10 first steps from several poses in the DFT code, 4 runs (133 atoms): 224 to 639 s each on 8 vCPUs (AMD EPYC, Intel Xeon).", "r²SCAN+rVV10 relaxation, 6 runs (133 atoms): 151 to 445 s each on 8 vCPUs (AMD EPYC, Intel Xeon).", "r²SCAN+rVV10 single point (133 atoms): 178 s on 8 vCPUs (AMD EPYC).", "rev-vdW-DF2 and RPBE single points (133 atoms): 93 s on 8 vCPUs (Intel Xeon).", "HSE06 single point (133 atoms): 20 s on one H200.", "ωB97M-V single point (133 atoms): 19 s on one H200."]}